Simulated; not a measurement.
{"formula": "CdO", "space_group": "Fm-3m", "property": "the optical frequencies, with the atoms that move in each", "method": {"name": "lattice dynamics at Γ, starting from the crystal as relaxed in optB88-vdW", "program": "VASP 6.6.1", "run_in": "optB88-vdW", "as_run": ["VASP calculated the vibrations at Γ from displacements in optB88-vdW, for the relaxed crystal."], "in_general": "The harmonic frequencies at the zone centre of the primitive cell are calculated in the ground state's own method and magnetic order, for a metal or an insulator. They leave out the longitudinal shift, anharmonicity and the rest of the zone, so they can't show that a crystal is stable. Against 15 or more crystals' measurements, r²SCAN's and HSE06's highest frequency was typically 2 or 3% off, more if soft. Our DFT code gives the force constants, or VASP the forces on displaced atoms, from which our own scripts take them. The scripts impose the crystal's symmetry and the acoustic sum rule, and find the modes."}, "notes": ["VASP calculated the vibrations at Γ from displacements in optB88-vdW, for the relaxed crystal."], "structure": {"cell": {"a": 4.742}, "sites": [["Cd", "4a", 0, 0, 0], ["O", "4b", 0.5, 0.5, 0.5]], "relaxed_in": "optB88-vdW", "starting_structure": "a measured one from the Crystallography Open Database"}, "values": {"lowest_optical_vibration_at_Γ_in_cm⁻¹": 247, "highest_vibration_at_Γ_without_the_longitudinal_shift_in_cm⁻¹": 247}, "notes_on_the_results": {"notes": ["Optical vibrations at Γ in cm⁻¹: 247 (×3). Its kinetic energy is 88% O and 12% Cd.", "Each element's frequency in cm⁻¹, if one of its atoms moved in every primitive cell, all in step, with the other atoms held, as a root mean square over sites and directions: Cd 87 and O 231. That leaves out the forces between an atom and its own copies, the nearest 3.4 Å away, so an atom that moved alone could be far faster. The root mean square of all the frequencies at Γ, with the three acoustic ones as zero, is 174 cm⁻¹."]}, "run_times": {"this_calculation": ["VASP, optB88-vdW forces in one displaced cell for Γ phonons, 2 runs (2 atoms, 20×20×20 k-mesh): 53 to 55 s each on 16 vCPUs (AMD EPYC)."]}}